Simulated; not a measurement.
{"formula": "Ba3Ag2", "space_group": "R-3", "property": "magnetic ground state among collinear orders", "method": {"name": "r²SCAN", "program": "dft", "known_error": "On metals with no moment on V to Ni or in an f shell in our tests, it told rightly whether a magnet has a net moment or is an antiferromagnet in 4 of 7, gave moments to 7 of 18 that have no magnetic order, and made weak magnets' moments several times too large. Its competing phases and elements may have used one too. Put on one zero, their energies agreed within 0.13 meV per atom in nine of ten, but about one magnetic run in fifty ended in another state."}, "notes": ["The moments are spins alone, and a site's is that within a sphere whose radius is about 0.4 of its atom's shortest bond.", "A label such as Ba1 counts that element's sites, in the structure's order.", "The polarisation is averaged over about 0.1 eV."], "caution": "Some of these results are doubtful; see the notes after them.", "structure": {"cell": {"a": 10.497, "c": 19.448}, "sites": [["Ba", "3a", 0, 0, 0], ["Ba", "6c", 0, 0, 0.2057], ["Ba", "18f", 0.0212, 0.261, 0.5939], ["Ag", "18f", 0.0268, 0.5973, 0.5612]], "relaxed_in": "r²SCAN", "starting_structure": "a calculated one from the Materials Project"}, "values": {"magnetic_order": "ferromagnetic", "kind_of_order_is_decided_in_this_method": false, "net_moment_μB_per_formula_unit": 0.26, "magnetisation_T": 0.015, "site_moments_μB": {"Ba1": -0.04}, "spin_polarisation_at_fermi_level_percent": 9, "list_of_orders": [{"order": "parallel spins", "energy_meV_per_magnetic_atom": 0}, {"order": "no moments", "energy_meV_per_magnetic_atom": 6.6}]}, "ground_state": {"method": "r²SCAN", "program": "dft", "energy_above_hull_meV_per_atom": 4}, "notes_on_the_results": {"notes": ["By their coarse meshes of k-points, the list's energies can be several meV off.", "The magnetic order is undecided, since a rougher run with opposed spins, which are slight within the atomic spheres, ended near or below parallel spins and wasn't followed up. The values are for the lowest of the other states. DFT often gives a metal weak moments that the real one lacks, so this one's may not be real.", "No state is clearly lower than this one, of those found from seven collinear starts. The list's distances and energies, per magnetic atom, are from rougher runs with fewer k-points, on the structure relaxed from parallel spins. With the two compared states relaxed and with the full k-points, the best other state lies 7.6 meV per magnetic atom higher. Most of the moment lies outside the spheres of the atoms that count as magnetic, so these energies aren't couplings between those atoms' spins. One rougher run, whose opposed spins are slight within the atomic spheres, ended 1.1 meV per magnetic atom below parallel spins, and isn't counted among the other states. So their lead may be smaller. The atoms that count as magnetic here are 7/9 of the Ba."]}}